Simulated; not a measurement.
{"formula": "ZnAs2", "space_group": "P2_1/c", "property": "relaxed structure and ground state", "method": {"name": "optB88-vdW", "program": "VASP 6.6.1", "in_general": "The crystal is relaxed with density functional theory in VASP, a plane-wave PAW code, using optB88-vdW, a nonlocal van der Waals functional, with spin. DFT starts from a learned potential's guess (PET-MAD or PET-OMat) where that lies near the starting structure, and from the starting structure too where the guess goes far. A few collinear magnetic orders are tried wherever a moment survives, and the relaxation keeps the starting symmetry unless such an order lowers it. All this is at 0 K, for perfectly ordered crystals, without zero-point energy, spin–orbit coupling or a Hubbard U. VASP gives the energies, forces and stresses, and our own optimiser moves the atoms and the cell, with the stress corrected for the finite cutoff."}, "values": {"volume_Å3_per_atom": 24.01, "density_g_per_cm3": 4.96, "formation_energy_eV_per_atom": -0.15, "band_gap_eV": 0.2, "least_direct_gap_eV": 0.2, "magnetic_order": "none"}, "structure": {"cell": {"a": 9.363, "b": 7.765, "c": 8.119, "beta": 102.53}, "sites": [["Zn", "4e", 0.08, 0.2493, 0.3938], ["Zn", "4e", 0.3889, 0.6008, 0.2234], ["As", "4e", 0.0671, 0.7438, 0.8928], ["As", "4e", 0.238, 0.5117, 0.4325], ["As", "4e", 0.2441, 0.5066, 0.9371], ["As", "4e", 0.3855, 0.5755, 0.7194]], "relaxed_in": "optB88-vdW", "starting_structure": "a measured one from the Crystallography Open Database", "before_relaxation": {"space_group": "P2_1/c", "cell": {"a": 9.287, "b": 7.691, "c": 8.01, "beta": 102.28}, "sites": [["Zn", "4e", 0.0809, 0.2479, 0.3957], ["Zn", "4e", 0.3925, 0.5963, 0.2207], ["As", "4e", 0.0691, 0.7468, 0.8919], ["As", "4e", 0.2401, 0.513, 0.4345], ["As", "4e", 0.2414, 0.5082, 0.9368], ["As", "4e", 0.3803, 0.5776, 0.7226]]}}, "measured": ["Measured at an unlisted temperature: a = 9.287 Å, b = 7.691 Å, c = 8.010 Å and β = 102.28° (Fleet, Acta Crystallographica B 30, 122, 1974; COD 2106677). The relaxed volume is 3.1% larger. In the measured cell, the relaxed fractional coordinates put every atom within 0.07 Å of its measured place."], "notes_on_the_results": {"notes": ["Relaxed ZnAs₂: space group P2_1/c, 24 atoms in the primitive cell, 24.01 Å³ per atom, 4.96 g/cm³", "Neighbours: Zn1 has 4 As at 2.43 to 2.50 Å [ZnAs₄ tetrahedron]. Zn2 has 4 As (1 at 2.47, 1 at 2.51 and 2 at 2.53 Å) [ZnAs₄ tetrahedron, angles 106 to 124°]. As1 has 2 Zn at 2.43 and 2.44 Å and 2 As at 2.45 and 2.46 Å. As2 has 2 As at 2.46 and 2.49 Å and 2 Zn at 2.50 and 2.53 Å. As3 has 2 As at 2.45 and 2.48 Å and 2 Zn at 2.49 and 2.53 Å. As4 has 2 Zn at 2.47 and 2.51 Å and 2 As at 2.48 and 2.49 Å.", "Formation energy: −0.150 eV per atom, from hcp Zn (space group P6_3/mmc) and grey As (space group R-3m).", "Magnetism: no moments survive from a start with parallel spins.", "Band gap (optB88-vdW): 0.20 eV, direct, at Γ."]}, "run_times": {"this_calculation": ["The learned potential PET-MAD, first guess at the structure, which DFT may not use (24 atoms): 23 s on 4 vCPUs (AMD EPYC).", "VASP, optB88-vdW single point, 3 runs (24 atoms): from 1.8 min (12 k-points, spin-polarised, light settings) to 3.9 min (48 k-points) on 32 vCPUs (AMD EPYC), summing to 8.0 min.", "The learned potential PET-OMat, finite-difference Hessian to precondition DFT's relaxation (24 atoms): 10 s on 4 vCPUs (AMD EPYC).", "VASP, optB88-vdW relaxation (24 atoms, 3×3×3 k-mesh, 5 steps): 12 min on 32 vCPUs (AMD EPYC).", "VASP, optB88-vdW single point with band energies (24 atoms, 36 k-points, bands at 119 k-points): 13 min on 32 vCPUs (AMD EPYC).", "Together these used 18 vCPU-hours."]}}